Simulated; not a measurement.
{"formula": "Li2Rh2GeO6", "space_group": "C2/m", "property": "orbital make-up of the electronic states", "method": {"name": "r²SCAN, with Löwdin's projections of the states", "program": "our DFT code", "known_error": "In our tests on 61 crystals, our DFT code and VASP agreed within 0.05 eV on a centre and 1 point on a share nine times in ten, but another choice of orbitals often changes a share by 10 to 60% of itself, and typically moves a centre by 0.1 eV, or by 0.3 for an early metal's d and 0.7 for a metal's p."}, "notes": ["Our DFT code projects the states on free atoms' orbitals, made orthogonal by Löwdin's method, and our own script averages over energy, so counts and shares are approximate.", "A shell's centre is the mean energy of the middle 80% of its filled states, over all its element's atoms, and its marks are the means around their 10% and 90% points. Its count includes its share of the bonds, so a formally empty shell has one too.", "What a shell has below the lowest energy that is counted, as in the 2s bands of N, O and F, is left out, so its count can be short.", "Energies are from the valence-band top, and states are counted down to −12 eV, or −17 for Ge 4s. A shell may have gaps between its marks, so its centre is a mean and needn't be a level. Weight in a distant band can pull a mark far out, and the centre too.", "The shares of the highest filled and the lowest empty state are means over any states that are degenerate with them. Those within 0.3 eV can differ, since a flatter band nearby can outweigh that state.", "The rest of the states lies in shells that aren't named, such as most elements' outer s, or in no orbital, as between the atoms. Most metals' empty p shells aren't projected on, so their neighbours' counts and shares take in part of that weight.", "The remaining notes are on the crystal's structure and ground state.", "In our tests on compounds of Rh, Ir, Pd, Pt or Au with oxygen or a halogen, the gap in r²SCAN was typically 30 to 50% narrower than HSE06's, which may itself be too wide."], "structure": {"cell": {"a": 5.178, "b": 8.931, "c": 5.096, "beta": 110.12}, "sites": [["Li", "4g", 0, 0.1715, 0], ["Rh", "4h", 0, 0.3348, 0.5], ["Ge", "2c", 0, 0, 0.5], ["O", "4i", 0.2305, 0, 0.2834], ["O", "8j", 0.2301, 0.163, 0.7151]], "relaxed_in": "r²SCAN", "starting_structure": "a calculated one from the Alexandria database"}, "values": {"filled_shells": {"Rh 4d": {"electrons_per_atom": 7.3, "centre_eV": -2.33, "lower_mark_eV": -6.3, "upper_mark_eV": -0.2}, "Ge 4s": {"electrons_per_atom": 0.7, "centre_eV": -8.13, "lower_mark_eV": -9.1, "upper_mark_eV": -1.7}, "Ge 4p": {"electrons_per_atom": 0.9, "centre_eV": -6.25, "lower_mark_eV": -7.2, "upper_mark_eV": -2.8}, "O 2p": {"electrons_per_atom": 5.0, "centre_eV": -4.45, "lower_mark_eV": -6.9, "upper_mark_eV": -1.8}}, "shares_within_0.3_eV_of_the_valence_band_top_percent": {"Rh 4d": 74, "O 2p": 24, "Ge 4p": 1, "the rest": 1}, "shares_within_0.3_eV_of_the_conduction_band_bottom_percent": {"Rh 4d": 59, "O 2p": 26, "Ge 4p": 4, "the rest": 11}, "shares_of_the_highest_filled_state_percent": {"Rh 4d": 74, "O 2p": 25, "Ge 4p": 1, "the rest": 1}, "shares_of_the_lowest_empty_state_percent": {"Rh 4d": 60, "O 2p": 23, "Ge 4p": 4, "the rest": 14}}, "ground_state": {"method": "r²SCAN", "program": "our DFT code", "energy_above_hull_meV_per_atom": 48, "magnetic_order": "none"}, "run_times": {"this_property": ["Our DFT code, r²SCAN single point with density of states (11 atoms, 6×6×6 k-mesh, 2,028-point k-mesh for the density of states): 15 s on 16 vCPUs (AMD EPYC)."]}}